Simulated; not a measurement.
{"formula": "CaGd2O4", "space_group": "Fd-3m", "property": "electronic permittivity and Born charges", "method": {"name": "HSE06 perturbation theory, with the ions held, on the structure from r²SCAN, in its magnetic order and averaged over that order's domains", "program": "dft", "known_error": "In our tests of HSE06 on 15 magnetic insulators, beside four in which it gave no value or didn't finish, the electronic permittivity was typically 6% from the measured one, and no crystal's mean error was much over 10%, except in two compounds of Eu, whose values were 20 and 51% too high."}, "notes": ["The indices and the reflectance, at normal incidence, hold well below the gap and above the vibrations, and the polarisability is by Clausius and Mossotti's relation.", "Tensors have x along a and y in the plane of a and b, and a Born tensor is that of the atom at its site's listed position, with a row for each direction of the field.", "The structure's stability wasn't tested in HSE06.", "The remaining notes are on the crystal's structure and ground state.", "The gap in r²SCAN is typically 20 to 30% too narrow, by our tests.", "r²SCAN can choose the wrong magnetic order, or give one to a crystal that really has none."], "structure": {"origin_choice": 2, "cell": {"a": 9.734}, "sites": [["Ca", "8a", 0.125, 0.125, 0.125], ["Gd", "16d", 0.5, 0.5, 0.5], ["O", "32e", 0.262, 0.262, 0.262]], "relaxed_in": "r²SCAN", "starting_structure": "a calculated one from the Materials Project"}, "values": {"electronic_permittivity": 3.42, "refractive_index": 1.85, "principal_refractive_indices": [1.849, 1.849, 1.849], "birefringence": 0.0, "reflectance_below_the_gap": 0.089, "electronic_polarisability_Å3_per_formula_unit": 12.3, "electronic_permittivity_tensor": [[3.42, 0, 0], [0, 3.42, 0], [0, 0, 3.42]], "born_charges_e": [{"site": "Ca", "mean": 2.44}, {"site": "Gd", "mean": 3.64, "tensor": [[3.64, 0.59, 0.59], [0.59, 3.64, 0.59], [0.59, 0.59, 3.64]]}, {"site": "O", "mean": -2.43, "tensor": [[-2.43, 0.04, 0.04], [0.04, -2.43, 0.04], [0.04, 0.04, -2.43]]}]}, "ground_state": {"method": "r²SCAN", "program": "dft", "energy_above_hull_meV_per_atom": 78, "magnetic_order": "antiferromagnetic"}, "run_times": {"this_property": ["HSE06 single point (14 atoms, 16 k-points, spin-polarised): 18 s on 16 vCPUs (AMD EPYC).", "HSE06 DFPT permittivity and Born charges with their ground state (14 atoms, 16 k-points, further k-points of its own for the field's response, spin-polarised): 3.5 min on 16 vCPUs (AMD EPYC).", "Together these used 60 vCPU-minutes."]}}